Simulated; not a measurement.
{"formula": "Sr3GeN3", "space_group": "R-3", "property": "large polarons", "method": {"name": "r²SCAN, by Fröhlich's model and Feynman's solution of it, from the band masses, the Born charges and the vibrations at Γ", "program": "dft", "known_error": "In our tests on six simple semiconductors and halides, the electrons' coupling lay within 20% of the value that follows from measurements in five (listed by Devreese, arXiv:cond-mat/0004497) and was half of it in CuCl (whose measured phonon we took from memory), and holes, edges of d or f bands and compounds of Pb, Bi or Po weren't tested."}, "notes": ["Masses are in electron masses, at the polar phonons' energy from each band edge, and α is the Fröhlich coupling. The model leaves out short-range forces, which can trap a carrier whatever its α.", "Here k is in the reciprocal vectors of the cell that is given."], "caution": "Some of these results are doubtful; see the notes after them.", "values": {"electron_frohlich_coupling": 1.34, "electron_polaron_binding_meV": 71, "electron_polaron_mass_m_e": 1.2, "hole_frohlich_coupling": 1.6, "hole_polaron_binding_meV": 86, "hole_polaron_mass_m_e": 1.5, "mean_longitudinal_polar_phonon_meV": 52}, "structure": {"cell": {"a": 9.677, "c": 9.803}, "sites": [["Sr", "18f", 0.0504, 0.2801, 0.1723], ["Ge", "6c", 0, 0, 0.3698], ["N", "18f", 0.0408, 0.2051, 0.6927]], "relaxed_in": "r²SCAN", "starting_structure": "a calculated one from the Open Quantum Materials Database"}, "ground_state": {"method": "r²SCAN", "program": "dft", "energy_above_hull_meV_per_atom": 0, "magnetic_order": "none"}, "notes_on_the_results": {"notes": ["ε∞ is 6.97 and ε₀ is 15.8, and 1/ε∞ − 1/ε₀, as a mean over directions, is 0.0829. The longitudinal polar modes that screen most lie between 26 and 75 meV.", "Electrons, at Γ: the conductivity mass is 0.96, and α uses ⟨√m⟩² = 0.99. Summed over the polar modes, α is 1.34, and with a mean phonon of 52 meV the length √(ħ/2mω) is 8.6 Å. The polaron is bound by 70.5 meV, and its mass is 1.2.", "Holes, at a point near k = (0, 0, 0.62): the conductivity mass is 1.0, and α uses ⟨√m⟩² = 1.2. Summed over the polar modes, α is 1.60, and with a mean phonon of 52 meV the length √(ħ/2mω) is 7.6 Å. The polaron is bound by 85.8 meV, and its mass is 1.5. With the band's anisotropy, the coupling is taken to add to the polaron's mass as α = 1.91 would in a round band. By direction and band, the masses run from about 0.44 to 2.5 or more, so one mass stands for them only roughly.", "With so narrow a calculated gap, ε∞ and a light band's mass can be far off, and the polarons' values with them.", "The remaining notes are on the crystal's structure and ground state.", "In r²SCAN, a gap as narrow as this crystal's is often half the real one, or less."]}, "run_times": {"this_property": ["r²SCAN DFPT Γ-point phonons, permittivity and Born charges with their ground state (14 atoms, 160 k-points, further k-points of its own for the field's response): 89 s on 16 vCPUs (AMD EPYC).", "r²SCAN single point with band energies, 2 runs (14 atoms, 100 k-points): 11 s (bands at 77 k-points) and 14 s (bands at 133 k-points) on 16 vCPUs (AMD EPYC).", "Together these used 30 vCPU-minutes."]}}